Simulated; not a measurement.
{"formula": "BaCa2MgSi2O8", "space_group": "P-3", "property": "core-level binding energy in X-ray photoemission", "of": {"line": "Ba 3d5/2"}, "method": {"name": "HSE06 without the valence electrons' spin–orbit coupling, with a core electron taken out of one atom in a supercell of 42 atoms, and the valence electrons relaxed (ΔSCF)", "program": "dft", "known_error": "In our tests without moments, this calculation in HSE06 put 15 measured lines of elements past Ti too low by 0.4 to 2.8 eV, and in our runs it put the 3d lines of Ba and Cs about 5 eV below estimates that add r²SCAN's shift to the metal's measured line, so only differences between one element's crystals should be set against measurements."}, "notes": ["The hole leaves the supercell charged. The DFT code adds 0.82 eV for its periodic images, with the electrons' permittivity of 3.1 to 3.2 that it gives in r²SCAN.", "Counted from the valence band's top, an energy tells as much of that top as of the atom's charge, and a spectrum that is counted from the Fermi level would lie higher.", "The energies are the calculation's own, with no measured line to set their scale. In the supercell, the DFT code's search for a lower state of the electrons was off. Satellites, vibrations and surfaces are left out.", "The remaining notes are on the crystal's structure and ground state.", "The gap in r²SCAN is typically 20 to 30% too narrow, by our tests."], "caution": "The crystal's structure or ground state is in some doubt; see the notes after the results.", "structure": {"cell": {"a": 5.425, "c": 6.8}, "sites": [["Ba", "1a", 0, 0, 0], ["Ca", "2d", "1/3", "2/3", 0.3407], ["Mg", "1b", 0, 0, 0.5], ["Si", "2d", "1/3", "2/3", 0.7727], ["O", "2d", "1/3", "2/3", 0.0085], ["O", "6g", 0.1163, 0.3544, 0.6752]], "relaxed_in": "r²SCAN", "starting_structure": "a measured one from the Crystallography Open Database"}, "values": {"binding_energy_from_the_valence_band_top_eV": 772.9, "counted_from": "the valence band's top"}, "ground_state": {"method": "r²SCAN", "program": "dft", "energy_above_hull_meV_per_atom": 0, "magnetic_order": "none"}, "notes_on_the_results": {"notes": ["The same calculation in plain r²SCAN gives 776.56 eV. Part of that difference is the core's own, and alike in all of the element's crystals.", "The remaining notes are on the crystal's structure and ground state.", "Learned potentials relaxed some other structures of this formula and put them higher, and DFT didn't calculate them, so one may still be lower."]}, "run_times": {"this_property": ["HSE06 single point (14 atoms, 3×3×3 k-mesh): 10 s on 16 vCPUs (AMD EPYC).", "r²SCAN DFPT permittivity and Born charges with their ground state (14 atoms, 72 k-points, further k-points of its own for the field's response): 9 s on 16 vCPUs (AMD EPYC).", "pydefect, image-charge correction: 2 s on 4 vCPUs (AMD EPYC).", "HSE06 ΔSCF core-level binding energy from a ground state and a spin-polarised core-hole run (42 atoms, 9 k-points): 3.9 min on 16 vCPUs (AMD EPYC).", "r²SCAN single point (14 atoms, 3×3×3 k-mesh): 6 s on 4 vCPUs (AMD EPYC).", "r²SCAN ΔSCF core-level binding energy from a ground state and a spin-polarised core-hole run (42 atoms, 9 k-points): 18 s on 16 vCPUs (AMD EPYC).", "Together these used 73 vCPU-minutes."]}}